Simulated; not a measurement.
{"formula": "Y2CoIr4P3", "space_group": "P-4m2", "property": "altermagnetism and spin splitting", "method": {"name": "r²SCAN", "program": "dft", "known_error": "Its classing of a given order agreed with a second analysis for all 137 antiferromagnets in our tests, so it is as sure as the calculated order and structure."}, "notes": ["The values leave out spin–orbit coupling.", "The remaining notes are on the crystal's structure and ground state.", "r²SCAN puts the magnetic metals Cr, Fe and Co too low in energy beside many of their compounds, so one that has been made can seem unstable, most of all where that element is among its competing phases.", "r²SCAN can give a metal moments that are too large, or that the real one lacks, and can choose the wrong order."], "caution": "The crystal's structure or ground state is in some doubt; see the notes after the results.", "structure": {"cell": {"a": 4.032, "c": 9.804}, "sites": [["Y", "2g", 0, 0.5, 0.2458], ["Co", "1a", 0, 0, 0], ["Ir", "1c", 0.5, 0.5, 0.5], ["Ir", "1d", 0, 0, 0.5], ["Ir", "2g", 0, 0.5, 0.8699], ["P", "1b", 0.5, 0.5, 0], ["P", "2g", 0, 0.5, 0.6385]], "relaxed_in": "r²SCAN", "starting_structure": "a calculated one from the Alexandria database"}, "values": {"is_altermagnet": false, "largest_spin_moment_within_a_sphere_μB": 1.72}, "ground_state": {"method": "r²SCAN", "program": "dft", "energy_above_hull_meV_per_atom": 66, "magnetic_order": "antiferromagnetic", "kind_of_order_is_decided_in_this_method": false}, "notes_on_the_results": {"notes": ["In the calculated order, spins are parallel out to 9.01 Å, and opposed in all of the Co–Co pairs at 9.80 Å and in all at 10.60 Å. The real crystal's pattern can be another.", "It isn't an altermagnet, since a translation takes one spin's atoms to the other's, which makes the two spins' bands the same at every k-point. None of the orders that were searched is one.", "The remaining notes are on the crystal's structure and ground state.", "The magnetic order is undecided, since the lowest states are too close to rank with confidence."]}}